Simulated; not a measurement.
{"formula": "Li4P2S6", "space_group": "P-3m1", "property": "relaxed structure and formation energy", "method": {"name": "r²SCAN", "program": "dft", "known_error": "On compounds other than oxides and halides in our tests, it missed measured formation enthalpies by 0.06 eV per atom and volumes by 1.6% on average. Its competing phases and elements may have used any of our builds. Put on one zero, their energies agreed within 0.13 meV per atom in nine of ten, but about one magnetic run in fifty ended in another state."}, "notes": ["A learned potential took the relaxation's first steps, and DFT finished it. No distortion of lower symmetry was looked for, except any that an order of spins or orbitals brings, so the crystal may be unstable against one.", "The hull is built from a list of measured and predicted phases of these elements, in the same method. Most of those were relaxed by a learned potential and then loosely by DFT, which in a few left the potential's cell as it was.", "A label such as Li1 counts that element's sites, in the structure's order.", "The formation energy is relative to bcc Li, black P (measured enthalpies usually start from red P or else from white P, which lies higher) and orthorhombic S₈.", "The gap in r²SCAN is typically 20 to 30% too narrow, by our tests."], "values": {"formation_energy_eV_per_atom": -1.025, "energy_above_hull_meV_per_atom": 0, "cohesive_energy_eV_per_atom": 3.59, "band_gap_eV": 3.06, "gap_is_direct": false, "least_direct_gap_eV": 3.09, "density_g_per_cm3": 2.21, "volume_Å3_per_atom": 17.67, "magnetic_order": "none", "dimensions_of_bonding": 3, "is_polar": false, "nearest_neighbours_Å": {"P–S": 2.03, "Li–S": 2.59}, "neighbours": {"Li1 and Li2": "6 S at 2.59 to 2.68 Å [LiS₆ octahedron, angles 84 to 97°]", "P1, P2 and P3": "3 S at 2.03 Å and 1 P at 2.24 to 2.26 Å", "S1, S2 and S3": "1 P at 2.03 Å and 4 Li at 2.59 to 2.68 Å"}, "shortest_distances_of_other_pairs_Å": {"Li–Li": 3.3}, "lowest_mixture_of_other_formulas": [{"formula": "Li3PS4", "space_group": "Pmn2_1", "share_of_atoms": 0.889, "formation_energy_eV_per_atom": -1.08, "structure_is_from": "OQMD"}, {"formula": "PS", "space_group": "P2_1/c", "share_of_atoms": 0.111, "formation_energy_eV_per_atom": -0.194, "structure_is_by_analogy": true}], "energy_above_that_mixture_meV_per_atom": -44}, "measured": ["Measured on Li4P2S6 (trigonal P321): band gap 3.74 eV (powder, diffuse reflectance spectroscopy).", "Measured on Li2PS3 (P321): volume 17.53 Å³/atom (298 K, diffraction)."], "structure": {"cell": {"a": 10.541, "c": 6.608}, "sites": [["Li", "6g", 0.3331, 0, 0], ["Li", "6h", 0.3335, 0, 0.5], ["P", "2c", 0, 0, 0.3302], ["P", "2d", "1/3", "2/3", 0.1654], ["P", "2d", "1/3", "2/3", 0.8239], ["S", "6i", 0.1082, 0.8918, 0.7412], ["S", "6i", 0.2253, 0.7747, 0.2392], ["S", "6i", 0.4416, 0.5584, 0.7534]], "relaxed_in": "r²SCAN", "before_relaxation": {"source": "a calculated one from the Materials Cloud three-dimensional crystals database, as copied in the data set Massive Atomic Diversity", "space_group": "P-3m1", "cell": {"a": 10.416, "c": 6.543}, "sites": [["Li", "6g", 0.3329, 0, 0], ["Li", "6h", 0.3338, 0, 0.5], ["P", "2c", 0, 0, 0.3289], ["P", "2d", "1/3", "2/3", 0.1678], ["P", "2d", "1/3", "2/3", 0.8237], ["S", "6i", 0.1099, 0.8901, 0.7422], ["S", "6i", 0.2236, 0.7764, 0.2414], ["S", "6i", 0.4433, 0.5567, 0.7536]]}}, "notes_on_the_results": {"notes": ["Through its 6 S, each Li shares faces with 2 Li, edges with 3 Li, and corners with 6 Li (Li–S–Li 132°) and 6 P. Through its 3 S, each P shares corners with 12 Li.", "The PS in the mixture lies 30 meV per atom below a measured form, which is in space group C2/c (COD 2106562).", "Learned potentials relaxed some other structures of this formula and put them higher, and DFT didn't calculate them, so one may still be lower. The nearest are in space groups C2/m, P6_3/mcm and Pnma, and are estimated to lie about 15, 145 and 145 meV per atom higher.", "The relaxed crystal is itself among the listed phases, and the Materials Project or the COD lists a sample in its space group.", "No moments survive from a start with parallel spins.", "The band gap is indirect, from Γ to a point near k = (0, 0, 0.29). At their nearest, the two edges' k-points lie 0.27 Å⁻¹ apart. The least direct gap lies at a point near k = (0, 0, 0.05). Here k is in the reciprocal axes of the conventional cell."]}, "run_times": {"relaxation_and_ground_state": ["The learned potential PET-MAD, first guess at the structure, which DFT may not use (36 atoms): 15 s on 4 vCPUs (AMD EPYC).", "r²SCAN single point (36 atoms, 18 k-points, spin-polarised): 26 s on 4 vCPUs (AMD EPYC).", "r²SCAN single point (36 atoms, 72 k-points): 8 s on 16 vCPUs (AMD EPYC).", "r²SCAN relaxation (36 atoms, 18 k-points, 5 steps): 12 s on 16 vCPUs (AMD EPYC).", "r²SCAN single point with band energies, 3 runs (36 atoms, 18 k-points): from 8 s (bands at 13 k-points) to 16 s (bands at 38 k-points) on 16 vCPUs (AMD EPYC), summing to 33 s.", "Together these used 17 vCPU-minutes."]}}